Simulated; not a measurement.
{"formula": "Zn2TeS", "space_group": "Cm", "property": "point defect", "of": {"defect": "F on S's site", "site": ["S", "2a", 0.921, 0, 0.275]}, "method": {"name": "r²SCAN supercell at one k-point, searched from several starting structures in PBEsol, corrected for its size, and set against HSE06's band edges", "program": "VASP 6.6.1, with our DFT code for the band edges and the permittivity, and pydefect 0.10.1 for the correction"}, "notes": ["Charges from +1 to −1 were calculated, in a supercell of 48 atoms whose images lie 10.7 Å apart. There, at one mean-value k-point, away from Γ, VASP relaxed twelve defect structures with PBEsol, and then, with r²SCAN, the best at each charge that the defect held. A relaxation stops, often at its first step in the second functional, once it is predicted to gain under 4 meV more in the first or 8 meV in the second, and that gain is counted. One that runs out of steps may have up to 50 meV left. The size correction (after Kumagai and Oba) uses a static permittivity of 9.8 to 10.2 by axis. Of two sites it is on the one that is lowest at a charge of +1, by 0.17 eV in PBEsol. Its other charges were started only there, and on another site its levels may differ.", "Only the nearest neighbours are listed, so longer bonds may be left out.", "The remaining notes are on the crystal's structure and ground state.", "The gap in r²SCAN is typically 20 to 30% too narrow, by our tests."], "caution": "Some of these results are doubtful; see the notes after them.", "values": {"host_band_gap_eV": 2.1, "stable_charges": [1, -1], "transition_levels": [{"charges": "+1/-1", "above_valence_band_eV": 1.3, "below_conduction_band_eV": 0.8}], "formation_energy_with_fermi_level_at_valence_band_top_eV": {"+1": 0.16, "0": 1.83, "-1": 2.77}, "formation_energy_with_fermi_level_in_mid_gap_eV": 1.21, "growth_for_these_energies": {"favours_the_defect": "most", "chemical_potentials_from_elements_at_0_K_eV": {"F": -3.89, "S": -1.96}, "in_equilibrium_with": ["the phases into which the crystal would decompose, in its place", "elemental Zn", "solid ZnS from the Materials Project", "solid ZnF₂ from the Materials Project"]}, "capture_of_a_carrier": {"charge_before": 0, "captures": "electron", "zero_phonon_line_eV": 1.16, "relaxation_energy_eV": 0.97, "mean_phonon_energy_meV": 16, "huang_rhys_factor": 61.8, "classical_barrier_to_nonradiative_capture_eV": 0.01, "emission_peak_if_radiative_eV": null, "emission_width_at_300_K_eV": null}}, "structure": {"cell": {"a": 13.464, "b": 4.078, "c": 7.037, "beta": 100.39}, "sites": [["Zn", "2a", 0, 0, 0], ["Zn", "2a", 0.2278, 0, 0.748], ["Zn", "2a", 0.4718, 0, 0.4433], ["Zn", "2a", 0.7437, 0, 0.2031], ["Te", "2a", 0.4256, 0, 0.7915], ["Te", "2a", 0.6692, 0, 0.5256], ["S", "2a", 0.1784, 0, 0.0482], ["S", "2a", 0.921, 0, 0.275]], "relaxed_in": "r²SCAN", "starting_structure": "a calculated one from the Alexandria database"}, "ground_state": {"method": "r²SCAN", "program": "our DFT code", "energy_above_hull_meV_per_atom": 50, "magnetic_order": "none"}, "notes_on_the_results": {"notes": ["Aligned by the mean electrostatic potential, HSE06's valence-band top lies 0.29 eV below r²SCAN's, and its conduction-band bottom 0.19 eV above r²SCAN's, whose gap is 1.62 eV with the supercell's settings. These values leave out spin–orbit coupling, which narrows the ground state's gap by 0.10 eV. Unless it is said below, a deep level stays put while those edges move, so its depth changes by that edge's shift.", "The level (+1/−1) takes more than one electron at once (negative U), and there the charge 0 lies 0.37 eV higher.", "At a charge of +1, it has 2 Zn at 1.99 to 2.07 Å, where S had 4 Zn at 2.35 to 2.39 Å (of which 2 Zn are now 3.36 Å away), and lies 0.6 Å off the site. At a charge of −1, it has 2 Zn at 1.99 Å, where S had 4 Zn at 2.35 to 2.39 Å (of which 2 Zn are now 2.86 to 3.13 Å away), and lies 1.2 Å off the site.", "These energies put the crystal 50 meV per atom above its competing phases of other formulas, so it is taken as level with them, which narrows the chemical potentials' range or fixes them.", "At a charge of 0 the defect can capture an electron from the conduction-band bottom, which frees 1.16 eV. The atoms then move, by 5.8 amu^½ Å in mass-weighted distance, and give 0.97 eV to phonons, so the emission peaks at 0.20 eV. Of that relaxation, 0.08 eV is the correction for the cell's size, mostly for the ions' polarisation beyond it. The motion and its forces are only those within the cell. By the forces that set off that motion, the phonons' mean energy is 16 meV, and so the Huang–Rhys factor is 62. That makes the band 0.29 eV wide at half its height in the cold, and 0.53 eV at 300 K. The two states' parabolas cross 0.01 eV up, which is the classical barrier to capture without light. Any error in HSE06's gap passes into these energies. This capture is at the level (0/−1), 0.94 eV above the valence-band top and 1.16 eV below the conduction-band bottom. That isn't among the levels above, since the state at a charge of 0 misses being stable by 0.37 eV where it comes nearest. In that state, with one unpaired electron and 55% of the atoms' spin on two Zn and one Te, it has 2 Zn at 2.03 Å, where S had 4 Zn at 2.35 to 2.39 Å (of which 2 Zn are now 2.70 to 3.13 Å away), and lies 0.8 Å off the site. Stiff modes rule the phonons' mean energy, so the Huang–Rhys factor is a lower bound. By these energies so much of what the capture frees goes to phonons that it would hardly give light, so its peak and width are only for information. In our tests in GaN, this method's emission peaks were 0.15 to 0.9 eV too low.", "F₂ is taken as no richer than at 1000 K and 1 bar, and all else is at 0 K. No growth is in equilibrium with so unstable a crystal. Its own atoms' chemical potentials are on average 0.05 eV higher than those that are used, and one element's may be many times that, which would shift the formation energies, but not the levels."], "on_the_method": {"known_error": "Twenty donors' levels were 0.15 eV from measured ones on average, but the seven deeper than 0.1 eV were 0.4 off and the worst 1.4; formation energies were 0.5 eV off for Schottky and Frenkel pairs, nearly all in halides, and a like calculation of neutral oxygen vacancies was 0.8 eV off."}}, "run_times": {"this_property": ["Our DFT code, r²SCAN single point (8 atoms, 60 k-points): 5 s on 4 vCPUs (Intel Xeon 6975P-C).", "Our DFT code, HSE06 single point with band energies (8 atoms, 64 k-points, bands at 1 k-point): 79 s on 16 vCPUs (AMD EPYC).", "Our DFT code, r²SCAN single point with band energies (8 atoms, 96 k-points, bands at 4 k-points): 18 s on 4 vCPUs (Intel Xeon Platinum 8488C).", "Our DFT code, r²SCAN DFPT Γ-point phonons, permittivity and Born charges with their ground state (8 atoms, 80 k-points, 640-point k-mesh for the density and further k-points of its own for the field's response): 95 s on 16 vCPUs (AMD EPYC).", "pydefect, finite-size charge corrections, 14 runs: 2 to 3 s each on 4 vCPUs, summing to 34 s.", "Its runs, timed or not, include those on the perfect crystal, and any on an element, but not those behind its hull of competing phases."]}}